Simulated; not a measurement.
{"formula": "Y5ScN6", "space_group": "C2/m", "property": "point defect", "of": {"defect": "Y on Sc's site"}, "method": {"name": "r²SCAN supercell at one k-point, searched from several starting structures in PBEsol, relaxed in VASP, given its energies by single points in our DFT code, corrected for its size, and set against HSE06's band edges", "program": "VASP 6.6.1 for the supercells' structures, with our DFT code for their energies, our DFT code for the band edges and the permittivity, and pydefect 0.10.1 for the correction", "known_error": "This sort of defect wasn't checked systematically, but donors' levels deeper than 0.1 eV were 0.4 eV from measured ones on average, and anion vacancies' 0.6 eV; formation energies were 0.5 eV off for Schottky and Frenkel pairs, nearly all in halides, and a like calculation of neutral oxygen vacancies was 0.8 eV off. All those tests but the oxygen vacancies' had VASP's energies for the supercells, and not our DFT code's. The cells weren't relaxed again in our DFT code, which would usually change the energies only slightly."}, "notes": ["Charges from +2 to −2 were calculated, in a supercell of 60 atoms whose images lie 9.7 Å apart. There, at one mean-value k-point, away from Γ, VASP relaxed 17 defect structures with PBEsol, and then, with r²SCAN, the best at each charge that the defect held. A relaxation stops, often at its first step in the second functional, once it is predicted to gain under 4 meV more in the first or 8 meV in the second, and that gain is counted. One that runs out of steps may have up to 50 meV left. The size correction (after Kumagai and Oba) uses a static permittivity of 94 to 135 by axis.", "N₂ is taken as no richer than at 1000 K and 1 bar, and all else is at 0 K.", "An electron that might trap itself beside it wasn't sought. Only the nearest neighbours are listed, so longer bonds may be left out."], "caution": "Some of these results are doubtful; see the notes after them.", "structure": {"cell": {"a": 5.923, "b": 10.26, "c": 5.92, "beta": 109.47}, "sites": [["Y", "2a", 0, 0, 0], ["Y", "4g", 0, 0.335, 0], ["Y", "4h", 0, 0.1669, 0.5], ["Sc", "2d", 0, 0.5, 0.5], ["N", "4i", 0.2568, 0, 0.7452], ["N", "8j", 0.2443, 0.3375, 0.7455]], "relaxed_in": "r²SCAN", "starting_structure": "a calculated one from the Alexandria database"}, "values": {"host_band_gap_eV": 1.07, "stable_charges": [0], "transition_levels": [], "formation_energy_with_fermi_level_at_valence_band_top_eV": {"0": -0.31}, "formation_energy_with_fermi_level_in_mid_gap_eV": -0.31, "growth_for_these_energies": {"favours_the_defect": "most", "chemical_potentials_from_elements_at_0_K_eV": {"Y": 0.0, "Sc": -0.44}, "in_equilibrium_with": ["the phases into which the crystal would decompose, in its place", "solid ScN from the Materials Project", "solid YN from the Materials Project"]}}, "ground_state": {"method": "r²SCAN", "program": "our DFT code", "energy_above_hull_meV_per_atom": 35, "magnetic_order": "none"}, "notes_on_the_results": {"notes": ["Its formation energy is below zero at every Fermi level, so either the crystal takes up this defect in bulk, or a competing phase that would limit it isn't listed.", "Aligned by the mean electrostatic potential, HSE06's valence-band top lies 0.47 eV below r²SCAN's, and its conduction-band bottom 0.05 eV above r²SCAN's, whose gap is 0.55 eV with the supercell's settings. Unless it is said below, a deep level stays put while those edges move, so its depth changes by that edge's shift.", "The formation energies and levels are from single points in our DFT code with r²SCAN, at the same k-point, on the structures that VASP relaxed: the perfect cell's and the defect's at a charge of 0. The elements' energies are our DFT code's too, as the chemical potentials are. The structures, the spins and the orbitals that decide which states count are VASP's. So are r²SCAN's own gap and band edges above. Any other structure's energy is VASP's, plus the two codes' difference at the nearest of those charges.", "The defect is neutral at every Fermi level, with no level in the gap.", "At a charge of 0, it has 6 N at 2.39 to 2.47 Å, where Sc had 6 N at 2.36 Å.", "These energies put the crystal 35 meV per atom above its competing phases of other formulas, so it is taken as level with them, which narrows the chemical potentials' range or fixes them.", "The remaining notes are on the crystal's structure and ground state.", "At its size, the gap in r²SCAN is typically 20 to 40% too narrow, by our tests, and can be under half the real one."]}, "run_times": {"this_property": ["Our DFT code, r²SCAN single point, 3 runs: from 7 s (12 atoms, 4×4×4 k-mesh) to 25 s (60 atoms, 1 k-point) on 4 vCPUs, summing to 40 s.", "Our DFT code, HSE06 single point with band energies (12 atoms, 100 k-points, bands at 5 k-points): 63 s on 16 vCPUs (AMD EPYC).", "Our DFT code, r²SCAN single point with band energies (12 atoms, 5×5×5 k-mesh, bands at 4 k-points): 13 s on 4 vCPUs (AMD EPYC).", "Our DFT code, r²SCAN DFPT Γ-point phonons, permittivity and Born charges with their ground state (12 atoms, 135 k-points, 525-point k-mesh for the density and further k-points of its own for the field's response): 1.7 min on 16 vCPUs (AMD EPYC).", "pydefect, finite-size charge corrections, 16 runs: 2 to 3 s each on 4 vCPUs (Intel Xeon), summing to 33 s.", "Its runs, timed or not, include those on the perfect crystal, and any on an element, but not those behind its hull of competing phases."]}}